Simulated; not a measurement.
{"series": "Binding of N₂H₄, to give M(II) with 1 × hydrazine, at a net charge of +2", "what_changes": "the element M", "about": "These values are gathered from the members' own records, and the series may have further members that aren't given here. A pair of members is compared in the methods that have both. The methods disagree on it if two put it in opposite orders, each by more than any stated margin, and it's otherwise too close to tell if one is within that margin. Signs are counted likewise. A percentage is null where the mean size is within the margin. Agreement between methods doesn't show that they're right.", "quantities": [{"quantity": "log₁₀ K of binding, with 12 outer waters", "methods_and_checks": ["Single points in def2-TZVPD and SMD water, with any CCSD(T) in a local approximation (DLPNO) and near its basis limit, on B3LYP-D4's structures and vibrations of the lowest forms that a learned potential proposed, at 25 °C. Any CCSD(T) has ωB97M-V's outer waters. All methods share their arrangements, which scatter by about 6 kJ/mol a solute, so small differences between members may be chance. Against 553 binding constants that were measured, or follow from measured constants, ωB97M-V's values with 12 outer waters were 2.5 powers of ten off on average (50% of their mean size), with a mean error of +1.8. The other methods' average misses were: PBE0-D3(BJ) 3.3, r²SCAN-D4 2.9, CCSD(T) 2.5 (on 131). Between like-charged cases that differ only in the ion or the ligand, the 2741 changes were off by 67% of their measured mean size, and 92% of the 1754 of a power of ten or more had the right sign. Within one oxidation state, the 2708 changes were off by 67% of their measured mean size, and 92% of the 1736 of a power of ten or more had the right sign. The check of ωB97M-V, whose marks were 2 powers of ten, 50% and 85%, was missed."], "members": [{"member": "Co", "note": "[Co(H₂O)₆]²⁺ + N₂H₄ ⇌ [Co(N₂H₄)(H₂O)₅]²⁺ + H₂O.", "ωB97M-V": 2.9, "PBE0-D3(BJ)": 3.4, "r²SCAN-D4": 2.4}, {"member": "Ni", "note": "[Ni(H₂O)₆]²⁺ + N₂H₄ ⇌ [Ni(N₂H₄)(H₂O)₅]²⁺ + H₂O.", "ωB97M-V": 4.5, "PBE0-D3(BJ)": 4.7, "r²SCAN-D4": 4.6}, {"member": "Cu", "note": "[Cu(H₂O)₆]²⁺ + N₂H₄ ⇌ [Cu(N₂H₄)(H₂O)₅]²⁺ + H₂O.", "ωB97M-V": 5.1, "PBE0-D3(BJ)": 5.8, "r²SCAN-D4": 5.7}, {"member": "Zn", "note": "[Zn(H₂O)₆]²⁺ + N₂H₄ ⇌ [Zn(N₂H₄)(H₂O)₅]²⁺ + H₂O.", "ωB97M-V": 1.2, "PBE0-D3(BJ)": 0.3, "r²SCAN-D4": -0.2, "CCSD(T)": 1.2}], "agreement": {"margin": 0.5, "all methods": {"on_each_member's_sign": {"agree": 3, "disagree": 0, "too_close_to_tell": 1}, "on_each_pair's_order": {"agree": 6, "disagree": 0}}, "PBE0-D3(BJ) against ωB97M-V": {"on_each_member's_sign": {"agree": 3, "disagree": 0, "too_close_to_tell": 1}, "on_each_pair's_order": {"agree": 6, "disagree": 0}, "mean_difference": 0.125, "mean_absolute_difference_as_percent_of_the_mean_size": 16.8, "mean_absolute_difference_in_changes_between_members_as_percent_of_their_mean_size": 38.3}, "r²SCAN-D4 against ωB97M-V": {"on_each_member's_sign": {"agree": 3, "disagree": 0, "too_close_to_tell": 1}, "on_each_pair's_order": {"agree": 6, "disagree": 0}, "mean_difference": -0.3, "mean_absolute_difference_as_percent_of_the_mean_size": 19.0, "mean_absolute_difference_in_changes_between_members_as_percent_of_their_mean_size": 49.6}}}, {"quantity": "log₁₀ K of binding, with no outer waters", "methods_and_checks": ["Single points in def2-TZVPD and SMD water, with any CCSD(T) in a local approximation (DLPNO) and near its basis limit, on B3LYP-D4's structures and vibrations of the lowest forms that a learned potential proposed, at 25 °C. Each species' form was chosen by ωB97M-V, allowing for outer waters, and so needn't be its lowest without them, or in another method. Against 553 binding constants that were measured, or follow from measured constants, ωB97M-V's values with no outer waters were 9.3 powers of ten off on average (185% of their mean size), with a mean error of +9.3. The other methods' average misses were: PBE0-D3(BJ) 10.0, r²SCAN-D4 10.1, LC-ωPBE-D3(BJ) 10.4, CCSD(T) 9.1 (on 188). Between like-charged cases that differ only in the ion or the ligand, the 2741 changes were off by 121% of their measured mean size, and 93% of the 1754 of a power of ten or more had the right sign. Within one oxidation state, the 2708 changes were off by 120% of their measured mean size, and 93% of the 1736 of a power of ten or more had the right sign. The check of ωB97M-V, whose marks were 2 powers of ten, 50% and 85%, was missed."], "members": [{"member": "Co", "note": "[Co(H₂O)₆]²⁺ + N₂H₄ ⇌ [Co(N₂H₄)(H₂O)₅]²⁺ + H₂O.", "ωB97M-V": 4.5, "PBE0-D3(BJ)": 5.5, "r²SCAN-D4": 5.5, "LC-ωPBE-D3(BJ)": 5.4}, {"member": "Ni", "note": "[Ni(H₂O)₆]²⁺ + N₂H₄ ⇌ [Ni(N₂H₄)(H₂O)₅]²⁺ + H₂O.", "ωB97M-V": 5.9, "PBE0-D3(BJ)": 7.0, "r²SCAN-D4": 7.1, "LC-ωPBE-D3(BJ)": 7.1}, {"member": "Cu", "note": "[Cu(H₂O)₆]²⁺ + N₂H₄ ⇌ [Cu(N₂H₄)(H₂O)₅]²⁺ + H₂O.", "ωB97M-V": 8.0, "PBE0-D3(BJ)": 9.4, "r²SCAN-D4": 10.2, "LC-ωPBE-D3(BJ)": 9.6}, {"member": "Zn", "note": "[Zn(H₂O)₆]²⁺ + N₂H₄ ⇌ [Zn(N₂H₄)(H₂O)₅]²⁺ + H₂O.", "ωB97M-V": 3.5, "PBE0-D3(BJ)": 4.5, "r²SCAN-D4": 4.2, "LC-ωPBE-D3(BJ)": 4.3, "CCSD(T)": 3.6}], "agreement": {"margin": 0.5, "all methods": {"on_each_member's_sign": {"agree": 4, "disagree": 0}, "on_each_pair's_order": {"agree": 6, "disagree": 0}}, "PBE0-D3(BJ) against ωB97M-V": {"on_each_member's_sign": {"agree": 4, "disagree": 0}, "on_each_pair's_order": {"agree": 6, "disagree": 0}, "mean_difference": 1.12, "mean_absolute_difference_as_percent_of_the_mean_size": 20.5, "mean_absolute_difference_in_changes_between_members_as_percent_of_their_mean_size": 8.7}, "r²SCAN-D4 against ωB97M-V": {"on_each_member's_sign": {"agree": 4, "disagree": 0}, "on_each_pair's_order": {"agree": 6, "disagree": 0}, "mean_difference": 1.27, "mean_absolute_difference_as_percent_of_the_mean_size": 23.3, "mean_absolute_difference_in_changes_between_members_as_percent_of_their_mean_size": 31.5}, "LC-ωPBE-D3(BJ) against ωB97M-V": {"on_each_member's_sign": {"agree": 4, "disagree": 0}, "on_each_pair's_order": {"agree": 6, "disagree": 0}, "mean_difference": 1.12, "mean_absolute_difference_as_percent_of_the_mean_size": 20.5, "mean_absolute_difference_in_changes_between_members_as_percent_of_their_mean_size": 18.1}}}, {"quantity": "the product's shortest bond from the centre to that ligand, in Å", "methods_and_checks": ["B3LYP-D4 in C-PCM water, with no outer waters. Each species' form was chosen by ωB97M-V, allowing for outer waters, and so needn't be its lowest without them, or in another method."], "members": [{"member": "Co", "note": "In [Co(N₂H₄)(H₂O)₅]²⁺.", "B3LYP-D4": 2.148}, {"member": "Ni", "note": "In [Ni(N₂H₄)(H₂O)₅]²⁺.", "B3LYP-D4": 2.088}, {"member": "Cu", "note": "In [Cu(N₂H₄)(H₂O)₅]²⁺.", "B3LYP-D4": 2.013}, {"member": "Zn", "note": "In [Zn(N₂H₄)(H₂O)₅]²⁺.", "B3LYP-D4": 2.131}]}]}